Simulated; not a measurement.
{"fragment": "SiF4", "formula": "SiF4", "face": "Pt(111)", "about": "Part of a network of reactions for the thermal atomic layer deposition of Pt on itself. The slab was cut from the crystal at rev-vdW-DF2's lattice (a = 3.954 Å), and is 6.8 Å thick, with its lowest 50% of atoms held. In rev-vdW-DF2's tests of this slab with Cl, CO and an adatom, a finer k-mesh than the energies' moved an energy of adsorption by up to 0.02 eV (1.5%), a wider cell (where the site was the same) by 0.03 eV (1.7%), and more held layers by 0.04 eV (2.7%), where the percentages are of those energies' mean size.", "method": "Plane-wave PAW DFT. rev-vdW-DF2 made the structures and vibrations, from starts that learned potentials proposed, and r²SCAN+rVV10, optB88-vdW and RPBE are single points on those structures. optB88-vdW is close kin to rev-vdW-DF2, so their agreement shows little, and RPBE has no dispersion, so it binds large fragments too weakly. A star marks what is adsorbed. Each fragment is alone in its cell on a clean face, where a film that grows is crowded and rough. Energies are electronic, with no zero-point energy unless they say so. The slab is Pt76, with its lowest 38 atoms held, in a cell of 1.29 nm² by 25 Å, with a dipole correction. Its k-mesh is 2×2 shifted for structures and 3×3 shifted for energies, which are extrapolated from a Gaussian smearing of 0.2 eV. Each energy had a search for lower electronic states. rev-vdW-DF2's also tested for a magnet, and the other methods have spin only where it found one. Free molecules and solids were relaxed in rev-vdW-DF2 too, in cells and meshes of their own, and each method has one cutoff for them and the slab. Atoms count as bonded within 1.22 times the sum of their covalent radii plus 0.1 Å, and hollows of different stacking aren't told apart. Wavenumbers are with the slab held still, so by the reduced mass the stretch of a bond to one of its atoms is too low, by up to about half where that atom is much the lighter.", "search": "The learned potential PET-MAD relaxed 112 starts, which were made by bringing the free molecule down onto the face, so a form that lies behind a barrier isn't among them. It then tried 96 changes to the lowest. Another learned potential relaxed 144 more starts. DFT relaxed 5 of the proposed structures.", "known_errors": ["Against 9 binding energies of H, O and small molecules on Ru, Rh and Ir, derived from measurements, the mean absolute error was 0.33 eV (29% of the mean size) in rev-vdW-DF2, 0.49 (43%) in r²SCAN+rVV10, 0.33 (29%) in optB88-vdW and 0.29 (25%) in RPBE. In rev-vdW-DF2, all of them were too strong. RPBE's error is mostly that of NH₃ and two alkanes, which it binds too weakly or not at all. In rev-vdW-DF2, 7 differences between them of over 0.2 eV (0.61 on average) were 25% off, and 100% had the right sign. So rev-vdW-DF2 missed our pass mark (0.2 eV and 25%, with differences under 50% off and 85% right in sign). Trends between faces are barely tested. No measured case had a halogen, a precursor or a large ligand, or was on Mo or a compound.", "A random 75 early fragments were searched again, about three times as hard and from another seed. In rev-vdW-DF2 that found a state over 0.1 eV lower (3% of a mean formation energy) in 6 of them, by at most 0.8 eV. The larger ones among them had had about 50 to 65 starts on PET-MAD, where later ones have 112."], "adsorption_energy_eV": {"reaction": "SiF4(g) → SiF4*", "rev-vdW-DF2": -0.22, "r²SCAN+rVV10": -0.34, "optB88-vdW": -0.3, "RPBE": 0.13, "range": "0.47 eV, 190% of their mean size (0.12 eV without RPBE)", "signs": "differ, but only by RPBE's"}, "formation_energy_eV": {"reaction": "4 HF(g) + SiH4(g) → SiF4* + 4 H2(g)", "rev-vdW-DF2": -5.37, "r²SCAN+rVV10": -5.87, "optB88-vdW": -5.66, "RPBE": -4.51, "range": "1.36 eV, 25% of their mean size (0.50 eV without RPBE)", "signs": "agree"}, "desorption": {"about": "Whole, by detailed balance with an ideal gas, assuming that every collision sticks with no barrier, on 15 sites a nm². It may react sooner. The adsorbate's atoms vibrate harmonically on a rigid slab, with imaginary modes and those under 50 cm⁻¹ raised to that, which understates the entropy of what is loosely bound.", "°C": [200, 300, 400], "rev-vdW-DF2_zero_point_change_on_adsorbing_eV": 0.02, "free_energy_of_adsorption_at_10_Pa_eV": {"rev-vdW-DF2": [0.86, 1.06, 1.27], "r²SCAN+rVV10": [0.74, 0.94, 1.15], "optB88-vdW": [0.77, 0.98, 1.18]}, "log10_rate_constant_per_s": {"rev-vdW-DF2": [13.0, 13.2, 13.3], "r²SCAN+rVV10": [11.7, 12.2, 12.4], "optB88-vdW": [12.1, 12.5, 12.7], "range": [1.3, 1.0, 0.9]}, "unbound_at_this_structure_or_too_weakly_bound_for_a_rate_in": ["RPBE"]}, "in_rev-vdW-DF2": {"bonded": "no bond to the slab", "bonds_to_the_slab_Å": "none, and the nearest contact is 3.31 Å", "own_bonds_Å": {"F1–Si2": 1.57, "Si2–F3": 1.57, "Si2–F4": 1.57, "Si2–F5": 1.57}, "bader_charge_e": -0.04, "bader_charges_e": {"F1": -0.83, "Si2": 3.31, "F3": -0.84, "F4": -0.84, "F5": -0.84}, "work_function_eV": {"clean": 5.95, "with_it": 5.89}, "largest_move_of_a_slab_atom_Å": 0.01, "wavenumbers_cm-1": "8 9 19 38 39 41 250 250 359 365 365 752 973 973 983", "structure_Å": "F1 0.00 0.00 5.40; Si2 0.00 0.01 3.83; F3 -0.92 1.18 3.32; F4 1.48 0.22 3.32; F5 -0.55 -1.37 3.31"}, "run_times": ["a search for a fragment's poses with the learned potential PET-MAD (81 atoms): 363 s on 16 vCPUs (AMD EPYC).", "relaxations with a learned potential, and not DFT (81 atoms): 13 s on one shared H100.", "rev-vdW-DF2 relaxation of a slab, 6 runs (76 to 81 atoms): 85 to 624 s each on 16 vCPUs (AMD EPYC, Intel Xeon).", "rev-vdW-DF2 single point on a slab, with a search for lower electronic states, 3 runs (76 to 81 atoms): 26 to 549 s each on 16 vCPUs (AMD EPYC).", "r²SCAN+rVV10 single point on a slab, with a search for lower electronic states, 2 runs (76 to 81 atoms): 201 to 278 s each on 16 vCPUs (AMD EPYC).", "optB88-vdW single point on a slab, with a search for lower electronic states, 2 runs (76 to 81 atoms): 106 to 108 s each on 16 vCPUs (AMD EPYC).", "RPBE single point on a slab, with a search for lower electronic states, 2 runs (76 to 81 atoms): 57 to 88 s each on 16 vCPUs (AMD EPYC, Intel Xeon).", "rev-vdW-DF2 force constants of an adsorbate by finite differences in the DFT code (81 atoms): 642 s on 16 vCPUs (Intel Xeon)."]}